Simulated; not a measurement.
{"material": "amorphous In₄₇Ga₃₀Sn₂₃ oxide", "nominal_atomic_percent": {"Ga": 11.47, "In": 17.97, "O": 61.76, "Sn": 8.8}, "how_its_cells_were_made": "The learned potential PET-MAD-S 1.6 cooled 6 melts of about 102 atoms (starting temperature 3400 to 3800 K) at 74 to 83 K/ps, with its pressure corrected to DFT's, to 45% of their starting temperature, and then to 300 K in a few ps. VASP, in r²SCAN+rVV10 without spin, then relaxed each glass's atoms and volume at 0 K. Springs kept the hot anions from pairing. So fast a quench leaves more disorder than a real glass has, and the composition may really crystallise or unmix.", "cell": "Number 2 of 6. One cell's values scatter about the glass's.", "atoms_in_the_cell": {"Ga": 11, "In": 19, "O": 63, "Sn": 9}, "structure": {"method": "A learned potential's quench, last relaxed in r²SCAN+rVV10 by our DFT code.", "cubic_cell_side_angstrom": 10.882, "positions_angstrom": {"Ga": [[5.67, 1.46, 2.75], [10.34, 7.97, 1.36], [3.3, 10.52, 7.66], [8.22, 0.87, 4.4], [7.12, 3.66, 8.18], [4.91, 9.54, 1.48], [5.78, 8.94, 8.53], [1.52, 5.71, 1.77], [8.22, 9.08, 6.18], [6.04, 1.0, 10.44], [10.15, 4.13, 2.98]], "In": [[3.71, 3.2, 0.75], [9.75, 0.72, 1.99], [1.64, 4.56, 5.1], [0.12, 5.77, 7.98], [7.41, 3.75, 0.61], [2.31, 8.86, 3.11], [7.36, 4.03, 4.13], [7.23, 7.29, 2.61], [4.54, 3.44, 5.71], [7.62, 6.25, 6.71], [5.2, 9.59, 4.83], [4.85, 6.46, 4.65], [1.9, 2.46, 7.53], [4.33, 5.41, 8.65], [2.49, 8.22, 10.31], [6.39, 0.86, 7.02], [2.55, 7.7, 6.72], [0.09, 9.26, 8.44], [2.25, 0.47, 0.2]], "O": [[7.72, 0.39, 0.07], [9.35, 7.62, 10.72], [1.74, 9.7, 6.88], [1.05, 5.94, 3.52], [5.02, 10.6, 3.04], [5.89, 2.46, 4.31], [0.61, 3.13, 3.79], [0.48, 8.65, 4.17], [0.48, 3.94, 6.78], [8.4, 1.37, 7.55], [2.88, 1.06, 8.66], [7.18, 2.51, 9.67], [3.66, 2.04, 2.47], [0.36, 1.26, 6.4], [6.17, 10.77, 8.82], [1.94, 2.54, 10.77], [7.63, 0.96, 2.71], [3.47, 8.22, 4.76], [4.59, 10.83, 6.36], [0.83, 6.5, 6.07], [8.96, 4.55, 10.22], [1.04, 4.94, 9.58], [5.84, 2.33, 1.06], [1.3, 7.53, 8.56], [9.35, 7.14, 2.67], [5.8, 2.79, 7.26], [4.28, 6.64, 6.92], [6.76, 8.37, 7.05], [9.31, 10.13, 9.31], [6.31, 7.94, 4.36], [9.7, 9.68, 1.29], [6.79, 8.98, 1.42], [3.19, 5.09, 1.56], [6.32, 5.1, 5.57], [8.71, 7.49, 5.38], [0.99, 0.9, 1.95], [8.62, 2.51, 5.06], [6.99, 5.97, 0.61], [9.48, 5.05, 4.45], [2.1, 10.73, 4.27], [3.92, 8.99, 8.51], [10.53, 2.36, 8.78], [7.27, 10.54, 5.45], [8.6, 4.21, 7.26], [9.73, 2.05, 0.35], [6.93, 8.13, 9.73], [0.15, 4.54, 1.38], [1.3, 9.88, 9.99], [1.22, 7.46, 1.19], [6.6, 5.45, 8.54], [9.89, 0.17, 4.07], [2.67, 2.45, 5.36], [9.92, 9.58, 6.63], [9.15, 6.78, 8.13], [3.3, 4.05, 7.47], [4.6, 0.06, 0.19], [4.02, 6.85, 10.2], [4.98, 4.42, 10.53], [4.51, 7.74, 2.03], [5.96, 5.54, 2.86], [2.9, 9.56, 1.27], [3.57, 4.89, 4.55], [8.46, 3.66, 2.39]], "Sn": [[4.91, 6.06, 1.0], [2.02, 1.7, 3.53], [0.07, 3.53, 10.49], [10.38, 6.9, 4.47], [8.08, 6.34, 9.8], [9.77, 2.65, 6.7], [8.95, 1.23, 9.5], [8.15, 9.33, 10.85], [0.42, 10.39, 5.36]]}}, "density": {"method": "The volume that VASP's r²SCAN+rVV10 gave after the learned potential's quench.", "known_error": "It was 4% from the measured density (root mean square) in 45 oxide glasses and dense films.", "g_per_cm3": 6.48}, "thermal_conductivity": {"method": "Calculated by the harmonic theory of Allen and Feldman, in r²SCAN+rVV10 without spin, by our plane-wave PAW DFT code. That relaxed the cell's atoms again at its volume, to 0.003 eV/Å, and found its force constants by perturbation theory, at 500 eV and Γ. They were interpolated to 4×4×4 wavevectors, with the long-ranged forces of the Born charges. A mode's diffusivity sums its couplings to the others by the heat flux, and we gave that sum's delta function a Gaussian's standard deviation of 1 meV, which is four spacings of the lower half of the modes. The modes have Bose–Einstein statistics, and the structure is frozen at every temperature. Anharmonicity, the long free paths of sound waves, any electrons' heat and a film's interfaces are left out.", "known_error": "It usually reads low, and it failed its check on films. For about 55 bulk oxide glasses at room temperature, it gave a median 0.8 of the measured value, and 0.65 to 1.1 for eight in ten. About a quarter of those were measured as diffusivities, which we multiplied by our own heat capacities. For 19 oxide and nitride films the median was 0.8 too, but that range was 0.5 to 1.6, and it predicted the changes between one laboratory's films no better than assuming none. In–Zn and In–Ga–Zn oxides read 0.45 to 0.75, and no oxide of Hf or Zr could be checked. Other temperatures are nearly unchecked, and the cold values can be much lower still, as Si₃N₄'s was at 100 K.", "at_300_k_w_per_m_k": 0.81, "along_x_y_and_z_at_300_k_w_per_m_k": [0.788, 0.831, 0.81], "by_temperature_w_per_m_k": {"100 K": 0.459, "150 K": 0.601, "200 K": 0.697, "250 K": 0.764, "300 K": 0.81, "400 K": 0.866, "500 K": 0.897, "600 K": 0.916}}, "dielectric_response": {"method": "Perturbation theory in r²SCAN+rVV10 by our DFT code, on a shifted 2×2×2 mesh, with the ions' part from the harmonic modes at Γ. One soft mode can dominate that part in a cell.", "known_error": "These weren't themselves checked against measurements. In 356 oxide cells both constants were a median 2% above those of a method in VASP, whose static constant erred by about 25% against measured oxides. That one was 1.6 to 1.8 times too high for five of nine films with much La or Zr, and only 0.4 to 0.6 of the four highest measured constants, those of Nb₂O₅, SrTa₂O₆, LaLuO₃ and a bismuth borate.", "electronic_dielectric_constant": 4.26, "static_dielectric_constant": 16.9, "mean_born_charges_e": {"Ga": 2.96, "In": 3.32, "O": -2.1, "Sn": 4.05}}, "run_times": ["r²SCAN+rVV10 relaxation, perturbation theory with a field and Allen–Feldman sums in our DFT code (102 atoms): 617 s on 16 vCPUs (AMD EPYC)."]}